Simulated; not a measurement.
{"formula": "PbF2", "space_group": "Fm-3m", "property": "relaxed structure and ground state", "method": {"name": "PBEsol", "program": "dft", "in_general": "The crystal is relaxed with density functional theory in a plane-wave PAW code, using PBEsol, a GGA functional, with spin. DFT starts from a learned potential's guess (PET-MAD or PET-OMat) where that lies near the starting structure, and from the starting structure too where the guess goes far. A few collinear magnetic orders are tried wherever a moment survives, and the relaxation keeps the starting symmetry unless such an order lowers it. All this is at 0 K, for perfectly ordered crystals, without zero-point energy, spin–orbit coupling, a Hubbard U or long-range dispersion forces.", "caveats": ["Spin–orbit coupling, which is left out, may narrow this gap. In our tests on 186 insulators with lead, pooled over methods from PBE and r²SCAN to hybrids and G₀W₀, it took 0.3 eV off the gap in the median, and up to 1.4."]}, "values": {"volume_Å3_per_atom": 17.1, "density_g_per_cm3": 7.93, "formation_energy_eV_per_atom": -2.334, "band_gap_eV": 4.31, "least_direct_gap_eV": 4.46, "magnetic_order": "none"}, "structure": {"cell": {"a": 5.899}, "sites": [["Pb", "4a", 0, 0, 0], ["F", "8c", 0.25, 0.25, 0.25]], "relaxed_in": "PBEsol", "starting_structure": "a measured one from the Crystallography Open Database", "before_relaxation": {"space_group": "Fm-3m", "cell": {"a": 5.94}, "sites": [["Pb", "4a", 0, 0, 0], ["F", "8c", 0.25, 0.25, 0.25]]}}, "measured": ["Measured at an unlisted temperature: a = 5.940 Å (Achary and Tyagi, Powder Diffraction, 2005; COD 9014557). The relaxed volume is 2.1% smaller."], "notes_on_the_results": {"notes": ["Relaxed PbF₂: space group Fm-3m, 3 atoms in the primitive cell, 17.10 Å³ per atom, 7.93 g/cm³", "Neighbours: Pb has 8 F at 2.55 Å [PbF₈ cube]. F has 4 Pb at 2.55 Å.", "Formation energy: −2.334 eV per atom, from fcc Pb (space group Fm-3m) and F₂ molecules.", "Magnetism: no moments survive from a start with parallel spins.", "Band gap (PBEsol): 4.31 eV, indirect, from W to X. The least direct gap is 4.46 eV, at X. Spin–orbit coupling, which is left out, may narrow this gap. In our tests on 186 insulators with lead, pooled over methods from PBE and r²SCAN to hybrids and G₀W₀, it took 0.3 eV off the gap in the median, and up to 1.4."]}, "run_times": {"this_calculation": ["PBEsol single point (3 atoms, 6×6×6 k-mesh, spin-polarised): 2 s on 4 vCPUs (Intel Xeon).", "PBEsol relaxation, 2 runs (3 atoms): 2 s (9×9×9 k-mesh, 2 steps) and 4 s (6×6×6 k-mesh, 5 steps) on 4 vCPUs (Intel Xeon).", "PBEsol single point with band energies, 2 runs (3 atoms, 6×6×6 k-mesh): 1 s (bands at 9 k-points) and 2 s (bands at 47 k-points) on 4 vCPUs (Intel Xeon).", "Together these used 44 vCPU-seconds."]}}